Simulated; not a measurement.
{"formula": "Li2PbCuF8", "space_group": "Cmmm", "property": "Bader charges", "method": {"name": "r²SCAN+U (U = 3 eV on Cu), with Bader's analysis of the density", "program": "our DFT code", "known_error": "In our tests on over 100 crystals, our DFT code's and VASP's mean charges of an element differed by 0.01 e in the median, and by about 0.3 e at most, in perchlorates, where our DFT code's match a calculation with all the electrons."}, "notes": ["Sites are numbered by element in the order of the structure's list, and are given only where an element's atoms differ by 0.05 e or more.", "A Bader charge is not an oxidation state: in a salt it's usually smaller, and in an alloy it also counts how the atoms share the space.", "Our own script averages the atoms' charges, and gives any maximum of the density on a bond between two like atoms of a non-metal or metalloid to those atoms.", "The values leave out spin–orbit coupling.", "The remaining notes are on the crystal's structure and ground state.", "In our tests on five chlorides and bromides, the gap in r²SCAN with a U was up to 1.5 eV too narrow. We have tested no fluoride, whose gap may be several eV too narrow.", "r²SCAN+U can choose the wrong magnetic order, or give one to a crystal that really has none.", "Where Cu is beyond divalent, the gap and the moments can be false: r²SCAN with a U gave both to LaCuO₃, whose films are paramagnetic metals (Wang et al., arXiv:2504.07369, 2025)."], "structure": {"cell": {"a": 6.488, "b": 6.669, "c": 6.533}, "sites": [["Li", "4k", 0, 0, 0.2847], ["Pb", "2b", 0.5, 0, 0], ["Cu", "2c", 0.5, 0, 0.5], ["F", "4g", 0.187, 0, 0], ["F", "4h", 0.2126, 0, 0.5], ["F", "8n", 0, 0.2973, 0.246]], "relaxed_in": "r²SCAN+U (U = 3 eV on Cu)", "starting_structure": "a calculated one from the Alexandria database"}, "values": {"mean_charges_e": {"Li": 0.93, "Pb": 2.5, "Cu": 1.45, "F": -0.73}, "charges_of_unlike_sites_e": {"F1": -0.69, "F2": -0.79, "F3": -0.71}, "mean_basin_volumes_Å3": {"Li": 3.1, "Pb": 12.8, "Cu": 9.2, "F": 14.1}}, "ground_state": {"method": "r²SCAN+U", "program": "our DFT code", "energy_above_hull_meV_per_atom": 49, "magnetic_order": "antiferromagnetic"}, "notes_on_the_results": {"notes": ["The remaining notes are on the crystal's structure and ground state.", "The crystal's relaxation began in space group C2/m with 12 atoms in the primitive cell, and ended within 0.03 Å of the higher symmetry of space group Cmmm."]}, "run_times": {"this_property": ["Our DFT code, r²SCAN+U single point with Bader charges (24 atoms, 128 k-points, spin-polarised): 37 s on 16 vCPUs (Intel Xeon)."]}}